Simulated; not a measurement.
{"formula": "ZnMnO3", "space_group": "Pnma", "property": "electric field gradients and quadrupole couplings", "method": {"name": "r²SCAN+U (U = 1.7 eV on Mn)", "program": "dft", "known_error": "In our tests on 74 crystals, none a known magnet or with a U, 83 quadrupole couplings lay typically 10% from the measured ones, but small ones can be far off, and in four salts with nearly degenerate d orbitals Fe's Mössbauer splittings were mostly 1.6 to 3 times too large."}, "notes": ["The gradients are for atoms at rest. Vzz is the tensor's principal value of largest size. A coupling is the size of eQVzz/h, for the isotope's tabulated quadrupole moment Q (Stone, IAEA, INDC(NDS)-0833, 2021). A site's number counts its element's sites in the structure's order.", "The gradients are those of the magnetic state, whose order, uneven filling of the orbitals or slight distortion can give a site a gradient or an asymmetry that the structure's symmetry forbids. Where it makes a site's atoms differ, the largest is given. An NQR line leaves out the hyperfine field of that order, which would split it.", "The remaining notes are on the crystal's structure and ground state.", "In our tests on oxides, the gap in r²SCAN with a U missed measured ones by 0.5 eV on average, and was about as often too wide as too narrow.", "r²SCAN+U can choose the wrong magnetic order, or give one to a crystal that really has none."], "caution": "Some of these results are doubtful; see the notes after them.", "structure": {"cell": {"a": 9.446, "b": 2.934, "c": 8.053}, "sites": [["Zn", "4c", 0.1095, 0.25, 0.0943], ["Mn", "4c", 0.0694, 0.25, 0.6334], ["O", "4c", 0.025, 0.25, 0.8601], ["O", "4c", 0.0631, 0.25, 0.3947], ["O", "4c", 0.3037, 0.25, 0.1434]], "relaxed_in": "r²SCAN+U (U = 1.7 eV on Mn)", "starting_structure": "a calculated one from the Alexandria database"}, "values": {"sites": {"Zn": {"Vzz_1e21_V_per_m2": -7.0, "asymmetry": 0.3, "isotope": "67Zn", "quadrupole_coupling_size_MHz": 20.7, "highest_NQR_line_MHz": 6.09}, "Mn": {"Vzz_1e21_V_per_m2": 2.54, "asymmetry": 0.94, "Vzz_axis": "at 84° to its shortest bond (to O)", "isotope": "55Mn", "quadrupole_coupling_size_MHz": 20.2, "highest_NQR_line_MHz": 5.4}, "O1": {"Vzz_1e21_V_per_m2": 5.6, "asymmetry": 0.76, "isotope": "17O", "quadrupole_coupling_size_MHz": 3.47, "highest_NQR_line_MHz": 0.954}, "O2": {"Vzz_1e21_V_per_m2": -3.35, "asymmetry": 0.14, "isotope": "17O", "quadrupole_coupling_size_MHz": 2.08, "highest_NQR_line_MHz": 0.621}, "O3": {"Vzz_1e21_V_per_m2": -10.3, "asymmetry": 0.04, "isotope": "17O", "quadrupole_coupling_size_MHz": 6.4, "highest_NQR_line_MHz": 1.92}}}, "ground_state": {"method": "r²SCAN+U", "program": "dft", "energy_above_hull_meV_per_atom": 88, "magnetic_order": "ferromagnetic", "kind_of_order_is_decided_in_this_method": false}, "notes_on_the_results": {"notes": ["By Löwdin's projections, Mn's d orbitals hold 4.95 electrons, and dxy + dx²−y² − (dxz + dyz)/2 − dz² is 0.00, with z along the axis of Vzz. These counts move charge from anions to cations, so they compare only between sites with like neighbours, and to about 0.03 electron. A positive imbalance makes Vzz more positive, but uneven p orbitals, which aren't counted, often outweigh it.", "Where the asymmetry is near 1, Vzz's sign and axis say little.", "The remaining notes are on the crystal's structure and ground state.", "Another structure of this formula, one from the Materials Project in space group R-3, lies 81 meV per atom below the crystal.", "The magnetic order is undecided, since the lowest states are too close to rank with confidence.", "The gap depends on the order: in r²SCAN+U and on the same k-points, another state, with opposed spins and no net moment, has a gap that is 0.07 eV wider."]}, "run_times": {"this_property": ["r²SCAN+U single point with electric field gradients (20 atoms, 180 k-points, spin-polarised): 30 s on 16 vCPUs (AMD EPYC).", "r²SCAN+U single point (20 atoms, 180 k-points, spin-polarised): 37 s on 16 vCPUs (AMD EPYC).", "Together these used 18 vCPU-minutes."]}}